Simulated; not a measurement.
{"material": "amorphous Zr₀.₈Ta₀.₂O₂.₁ on Si₃Ge", "family": "amorphous insulators on silicon, germanium and other cubic channels", "design": {"channel": "Si3Ge", "host": "Zr", "guest": "Ta", "share": 0.2, "nitrogen": 0}, "what": "one cell of amorphous Zr₀.₈Ta₀.₂O₂.₁", "formula": "Ta6Zr24O63", "method": "Quenched from the melt with the learned potential PET-MAD, which also gave the vibrations, and relaxed with its cell in r²SCAN (our DFT code). The gap with vibrations is from one snapshot, so its difference from the gap at rest is noisy. A gap is at Γ. It passes over one filled level for every 20 anions, and up to as many empty ones that are spread over fewer than ten atoms. The optical permittivity is from r²SCAN in VASP.", "check_against_measurements": {"summary": "This method failed its check, against internal photoemission from one group on 12 channels and photoemission from seven groups on silicon. Between channels, a change in the insulator's conduction edge over the channel's valence edge was 0.68 eV off (root mean square), where 0.5 was allowed and predicting no change gives 0.70. A change of insulator was 0.69 eV off for electrons, against 0.64, and 0.87 for holes, against 0.92. Without silica, both were about twice as far off as predicting no change. Against internal photoemission, the conduction edges of insulators other than silica lay 0.5 eV too low on silicon, on average, and 0.5 eV too high on germanium. Barriers for holes were 0.7 eV too high on average, and Al₂O₃'s and HfO₂'s on silicon 0.9 to 2.3 eV too high. Nine of the alloy channels weren't compared, SiGe among them. The channel's gap, which the barrier for electrons subtracts, is unchecked, as are the density, the permittivity and the bonds.", "properties": {}}, "caveats": ["By our own rule, a cell is partly crystallised if its cations' strongest Bragg peak is over half a perfect crystal's. Glassy ones have 0.15 to 0.4 of it, and some lie between.", "The hybrid's gaps of these glasses can miss those of real films by about 2 eV either way. Silica's is 9.9 eV against a measured 8.9 (Afanas'ev and Stesmans, 2000)."], "quench_ps": 13.8, "partly_crystallised": false, "density_g_cm3": 5.715, "optical_permittivity_zz": 4.388, "gap_ev": {"r2scan": 4.125, "hse06": 5.199, "dielectric_dependent_pbe0": 5.76, "dielectric_dependent_pbe0_with_vibrations": 5.445}, "cations": {"Ta": {"anions_around": 6.0, "median_bond_angstrom": 1.986}, "Zr": {"anions_around": 6.583, "median_bond_angstrom": 2.125}}, "largest_force_left_ev_angstrom": 0.042, "structure_from_learned_potential": {"lattice_angstrom": [[10.846, 0.0, 0.0], [0.0, 10.846, 0.0], [0.0, 0.0, 10.846]], "sites_fractional": [["O", 0.7133, 0.8191, 0.7803], ["Ta", 0.7731, 0.6642, 0.7072], ["O", 0.7311, 0.0802, 0.6902], ["Zr", 0.5017, 0.2664, 0.4194], ["O", 0.928, 0.1887, 0.2015], ["O", 0.3252, 0.5756, 0.2383], ["O", 0.0597, 0.3872, 0.4549], ["Zr", 0.5346, 0.3299, 0.7324], ["Zr", 0.2837, 0.8982, 0.9533], ["Zr", 0.0827, 0.6451, 0.9968], ["O", 0.0961, 0.5812, 0.6852], ["O", 0.1023, 0.17, 0.7694], ["O", 0.1746, 0.9766, 0.0831], ["Ta", 0.4653, 0.6281, 0.5579], ["O", 0.6312, 0.1238, 0.4486], ["O", 0.6723, 0.9997, 0.9465], ["O", 0.1323, 0.8726, 0.5759], ["Zr", 0.8415, 0.7914, 0.4141], ["O", 0.4163, 0.102, 0.3511], ["Zr", 0.5816, 0.9743, 0.7555], ["O", 0.2611, 0.2282, 0.0944], ["O", 0.5783, 0.2925, 0.9102], ["O", 0.888, 0.0825, 0.9239], ["O", 0.8283, 0.461, 0.2609], ["O", 0.1423, 0.1723, 0.3408], ["Zr", 0.9892, 0.4235, 0.6444], ["O", 0.7062, 0.9013, 0.4263], ["O", 0.515, 0.4901, 0.4679], ["Zr", 0.836, 0.8787, 0.9296], ["O", 0.1978, 0.9355, 0.3104], ["Zr", 0.7204, 0.4657, 0.4296], ["Zr", 0.5601, 0.8971, 0.0548], ["Zr", 0.2751, 0.0827, 0.2135], ["O", 0.6597, 0.1576, 0.1442], ["O", 0.4402, 0.7441, 0.4208], ["O", 0.9316, 0.0831, 0.5418], ["O", 0.919, 0.5691, 0.0492], ["Zr", 0.0387, 0.8681, 0.1842], ["O", 0.8063, 0.3002, 0.0144], ["Ta", 0.7781, 0.1768, 0.5414], ["O", 0.4718, 0.1414, 0.7631], ["O", 0.9571, 0.9155, 0.7711], ["Ta", 0.4301, 0.711, 0.2387], ["O", 0.3946, 0.2748, 0.5791], ["O", 0.5236, 0.8819, 0.2433], ["Zr", 0.0603, 0.7694, 0.7025], ["O", 0.9068, 0.6747, 0.8243], ["O", 0.1781, 0.7733, 0.8599], ["O", 0.3352, 0.3399, 0.3321], ["Zr", 0.8369, 0.4603, 0.9228], ["O", 0.7314, 0.6417, 0.3702], ["O", 0.8619, 0.9616, 0.1239], ["O", 0.5694, 0.6334, 0.2016], ["O", 0.1012, 0.421, 0.1841], ["Zr", 0.9713, 0.345, 0.2869], ["O", 0.4196, 0.0442, 0.0756], ["Zr", 0.7672, 0.6313, 0.1697], ["O", 0.3878, 0.7879, 0.0799], ["O", 0.8707, 0.271, 0.6735], ["O", 0.8931, 0.747, 0.5896], ["O", 0.2281, 0.5271, 0.9444], ["Zr", 0.4138, 0.2012, 0.9697], ["O", 0.8366, 0.5185, 0.5779], ["O", 0.3162, 0.6516, 0.6422], ["O", 0.9073, 0.7333, 0.243], ["O", 0.3347, 0.3181, 0.8298], ["Ta", 0.8189, 0.1266, 0.085], ["O", 0.454, 0.4937, 0.7147], ["O", 0.9871, 0.42, 0.828], ["Zr", 0.9382, 0.1002, 0.7504], ["O", 0.1456, 0.7188, 0.1441], ["Zr", 0.2802, 0.4157, 0.1569], ["Zr", 0.2633, 0.5057, 0.7611], ["O", 0.4655, 0.8895, 0.883], ["O", 0.6439, 0.3183, 0.5736], ["Zr", 0.2184, 0.2906, 0.4675], ["O", 0.9878, 0.8124, 0.0068], ["O", 0.2193, 0.1212, 0.5645], ["O", 0.5014, 0.931, 0.5995], ["O", 0.6898, 0.5083, 0.0443], ["O", 0.9655, 0.9228, 0.3577], ["Zr", 0.0999, 0.0045, 0.4549], ["O", 0.8328, 0.2995, 0.4275], ["O", 0.2841, 0.0685, 0.8633], ["O", 0.6116, 0.3575, 0.3007], ["Zr", 0.5338, 0.9543, 0.4203], ["Zr", 0.6335, 0.3477, 0.1088], ["Ta", 0.27, 0.1822, 0.7255], ["O", 0.7102, 0.7771, 0.0478], ["O", 0.7163, 0.5176, 0.7878], ["O", 0.1878, 0.3581, 0.654], ["O", 0.6185, 0.6794, 0.6126], ["O", 0.4493, 0.3552, 0.0868]]}, "structure_after_r2scan": {"lattice_angstrom": [[10.46, 0.062, -0.158], [0.062, 11.006, 0.181], [-0.158, 0.181, 10.816]], "sites_fractional": [["O", 0.7249, 0.8434, 0.7723], ["Ta", 0.7701, 0.6812, 0.7075], ["O", 0.7122, 0.093, 0.6949], ["Zr", 0.4911, 0.2541, 0.4283], ["O", 0.8622, 0.1887, 0.2147], ["O", 0.3674, 0.5466, 0.2234], ["O", 0.0537, 0.4161, 0.4521], ["Zr", 0.53, 0.3384, 0.7311], ["Zr", 0.2871, 0.8849, 0.9231], ["Zr", 0.1027, 0.636, 0.0349], ["O", 0.0854, 0.5802, 0.6806], ["O", 0.1365, 0.1816, 0.8354], ["O", 0.1877, 0.9594, 0.0634], ["Ta", 0.4499, 0.6385, 0.5636], ["O", 0.6366, 0.1142, 0.4435], ["O", 0.6846, 0.9947, 0.9676], ["O", 0.136, 0.8743, 0.5649], ["Zr", 0.8406, 0.7891, 0.4055], ["O", 0.4079, 0.1024, 0.3539], ["Zr", 0.5747, 0.9726, 0.7529], ["O", 0.3022, 0.2118, 0.1042], ["O", 0.6111, 0.3118, 0.891], ["O", 0.8891, 0.0948, 0.9033], ["O", 0.8088, 0.4513, 0.2547], ["O", 0.0929, 0.1944, 0.3678], ["Zr", 0.9782, 0.4298, 0.6383], ["O", 0.6881, 0.8862, 0.3751], ["O", 0.5161, 0.5048, 0.4817], ["Zr", 0.8595, 0.8816, 0.9234], ["O", 0.1882, 0.9613, 0.3023], ["Zr", 0.7108, 0.4656, 0.4352], ["Zr", 0.5612, 0.8602, 0.0525], ["Zr", 0.3146, 0.0429, 0.1846], ["O", 0.6279, 0.171, 0.1048], ["O", 0.4128, 0.7387, 0.411], ["O", 0.9183, 0.0624, 0.5503], ["O", 0.9269, 0.5669, 0.0527], ["Zr", 0.0478, 0.8742, 0.1892], ["O", 0.8211, 0.3042, 0.0204], ["Ta", 0.7749, 0.1713, 0.5515], ["O", 0.4747, 0.1407, 0.7917], ["O", 0.9962, 0.92, 0.7819], ["Ta", 0.3901, 0.7093, 0.2286], ["O", 0.3838, 0.2546, 0.5892], ["O", 0.4513, 0.905, 0.2334], ["Zr", 0.0756, 0.7653, 0.6971], ["O", 0.9076, 0.6954, 0.8235], ["O", 0.1864, 0.7333, 0.8661], ["O", 0.3256, 0.3351, 0.3464], ["Zr", 0.8302, 0.4667, 0.9245], ["O", 0.7348, 0.6363, 0.3641], ["O", 0.8939, 0.9761, 0.107], ["O", 0.5687, 0.7054, 0.1872], ["O", 0.1015, 0.4048, 0.1866], ["Zr", 0.9636, 0.3267, 0.2889], ["O", 0.4264, 0.0239, 0.0262], ["Zr", 0.7677, 0.635, 0.168], ["O", 0.3786, 0.7717, 0.0568], ["O", 0.8975, 0.2579, 0.6747], ["O", 0.8934, 0.7536, 0.5856], ["O", 0.2294, 0.5056, 0.9709], ["Zr", 0.4678, 0.2083, 0.9819], ["O", 0.8169, 0.5292, 0.5879], ["O", 0.2987, 0.6673, 0.6517], ["O", 0.9201, 0.7324, 0.2442], ["O", 0.3509, 0.3152, 0.8383], ["Ta", 0.8027, 0.1244, 0.0574], ["O", 0.4385, 0.5004, 0.7112], ["O", 0.9742, 0.4292, 0.8242], ["Zr", 0.9891, 0.1059, 0.7505], ["O", 0.1841, 0.7179, 0.1868], ["Zr", 0.2883, 0.393, 0.1506], ["Zr", 0.2523, 0.5086, 0.7746], ["O", 0.4845, 0.8568, 0.8751], ["O", 0.6357, 0.3114, 0.5741], ["Zr", 0.1988, 0.3012, 0.4809], ["O", 0.0092, 0.7976, 0.0185], ["O", 0.164, 0.1376, 0.5961], ["O", 0.4919, 0.9437, 0.5925], ["O", 0.6827, 0.515, 0.0517], ["O", 0.9575, 0.9266, 0.3531], ["Zr", 0.0879, 0.0142, 0.4549], ["O", 0.8346, 0.3095, 0.4458], ["O", 0.2839, 0.0024, 0.7778], ["O", 0.5991, 0.3533, 0.3178], ["Zr", 0.5219, 0.9519, 0.4129], ["Zr", 0.6628, 0.3559, 0.141], ["Ta", 0.282, 0.1734, 0.7381], ["O", 0.7368, 0.7729, 0.0328], ["O", 0.7061, 0.5442, 0.794], ["O", 0.1829, 0.3679, 0.6643], ["O", 0.5995, 0.7088, 0.6178], ["O", 0.4746, 0.3641, 0.0861]]}, "run_times": ["r²SCAN and HSE06 on the channel's crystal in our DFT code (8 atoms): 120 s on 16 vCPUs (Intel Xeon).", "melt, quench and vibrations of the glass with PET-MAD, 6 runs (93 atoms): 1,764 to 1,951 s each on 4 vCPUs (AMD EPYC).", "r²SCAN relaxation of the glass in our DFT code, 6 runs (93 atoms): 109 to 373 s each on 16 vCPUs (AMD EPYC, Intel Xeon).", "levels of the glass in our DFT code, once with HSE06 and twice with dielectric-dependent PBE0, 6 runs (93 atoms): 173 to 375 s each on 16 vCPUs (AMD EPYC).", "melt and quench of the insulator on the channel with PET-MAD, 10 runs (228 atoms): 988 to 1,588 s each on 16 vCPUs (AMD EPYC, Intel Xeon).", "r²SCAN relaxation of the stack in our DFT code, 10 runs (228 atoms): 151 to 380 s each on 16 vCPUs (AMD EPYC, Intel Xeon)."]}